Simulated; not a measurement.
{"formula": "CrNi5As", "space_group": "P4/mmm", "property": "electric field gradients and quadrupole couplings", "method": {"name": "r²SCAN", "program": "our DFT code", "known_error": "In our tests on 74 crystals, none a known magnet or with a U, 83 quadrupole couplings lay typically 10% from the measured ones, but small ones can be far off, and in four salts with nearly degenerate d orbitals Fe's Mössbauer splittings were mostly 1.6 to 3 times too large."}, "notes": ["The gradients are for atoms at rest. Vzz is the tensor's principal value of largest size. A coupling is the size of eQVzz/h, for the isotope's tabulated quadrupole moment Q (Stone, IAEA, INDC(NDS)-0833, 2021). A site's number counts its element's sites in the structure's order.", "The gradients are those of the magnetic state, whose order, uneven filling of the orbitals or slight distortion can give a site a gradient or an asymmetry that the structure's symmetry forbids. Where it makes a site's atoms differ, the largest is given. An NQR line leaves out the hyperfine field of that order, which would split it.", "The remaining notes are on the crystal's structure and ground state.", "r²SCAN puts the magnetic metals Cr, Fe and Co too low in energy beside many of their compounds, so one that has been made can seem unstable, most of all where that element is among its competing phases.", "r²SCAN can give a metal moments that are too large, or that the real one lacks, and can choose the wrong order."], "caution": "Some of these results are doubtful; see the notes after them.", "values": {"sites": {"Cr": {"Vzz_1e21_V_per_m2": 0.73, "asymmetry": 0.0, "isotope": "53Cr", "quadrupole_coupling_size_MHz": 2.66, "highest_NQR_line_MHz": 1.33}, "Ni1": {"Vzz_1e21_V_per_m2": -1.04, "asymmetry": 0.0, "isotope": "61Ni", "quadrupole_coupling_size_MHz": 4.09, "highest_NQR_line_MHz": 2.04}, "Ni2": {"Vzz_1e21_V_per_m2": 1.61, "asymmetry": 0.93, "isotope": "61Ni", "quadrupole_coupling_size_MHz": 6.32, "highest_NQR_line_MHz": 3.59}, "As": {"Vzz_1e21_V_per_m2": 3.59, "asymmetry": 0.0, "Vzz_axis": "along c", "isotope": "75As", "quadrupole_coupling_size_MHz": 27.0, "highest_NQR_line_MHz": 13.5}}}, "structure": {"cell": {"a": 3.592, "c": 6.491}, "sites": [["Cr", "1a", 0, 0, 0], ["Ni", "1c", 0.5, 0.5, 0], ["Ni", "4i", 0, 0.5, 0.2707], ["As", "1d", 0.5, 0.5, 0.5]], "relaxed_in": "r²SCAN", "starting_structure": "a calculated one from the Alexandria database"}, "ground_state": {"method": "r²SCAN", "program": "our DFT code", "energy_above_hull_meV_per_atom": 82, "magnetic_order": "ferromagnetic"}, "notes_on_the_results": {"notes": ["By Löwdin's projections, As's p orbital along the axis of Vzz holds 1.26 electrons, and the two across it 1.32 each on average. These counts move charge from anions to cations, so they compare only between sites with like neighbours, and to about 0.03 electron. In our tests an imbalance of under 0.2 electron followed the gradient poorly.", "The gradient at Ni1 and Ni2 is less sure than the known error says. In our repeats of gradients over 0.3 × 10²¹ V/m² that passed our other checks, our DFT code's and VASP's sizes differed by over a quarter at 17 of 48 sites of Ni and 12 of 44 of Ir, against 4% of all others.", "At Cr, Ni1 and Ni2, a coarser mesh of k-points may change the gradient by up to a quarter, or by 0.04 × 10²¹ V/m² where it is small.", "Where the asymmetry is near 1, Vzz's sign and axis say little."]}, "run_times": {"this_property": ["Our DFT code, r²SCAN single point with electric field gradients, 2 runs (7 atoms, spin-polarised): 38 s (2,250 k-points) and 59 s (4,608 k-points) on 16 vCPUs (AMD EPYC).", "Our DFT code, r²SCAN single point (7 atoms, 1,024 k-points, spin-polarised): 73 s on 4 vCPUs (AMD EPYC).", "Together these used 31 vCPU-minutes."]}}